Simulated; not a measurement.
{"formula": "Au4Ga2Sn5", "space_group": "C2/m", "property": "optical response and colour of a metal", "method": {"name": "r²SCAN", "program": "dft", "known_error": "In our tests on 21 metals, its reflectance near 633 nm missed the measured one by 4 percentage points in the median, but by 19 to 28 in copper, TiN and AuAl₂, and in an earlier test by 38 in VN."}, "notes": ["The spectrum is that of independent particles, without local fields or spin–orbit coupling. The free electrons' damping isn't calculated, but taken as 0.1 eV. The transitions between bands are smeared by 0.1 eV, and their lifetimes, which would smooth peaks and dips, are left out.", "A reflectance is a flat surface's at normal incidence, and the colour is that of its mirror reflection in daylight. They and ε are means over polarisations. The film is free-standing and has that mean ε, and the sunlight is AM1.5G. The sphere is far smaller than the wavelength, and a value for a range is a mean over photon energy.", "r²SCAN puts the filled d bands of Au too high, so any transitions from them begin too low, in a true metal by some tenths of an eV.", "The lowest plasmon is taken as the first energy at which ε₁ rises through zero with an ε₂ under 2, or under 5 if that zero is sharp. The strongest peak of energy loss can lie far higher. Over 8 eV ε₁ often grazes zero, so the plasmon can be many eV wide, and another zero could have counted. Its energy hasn't been tested against measurement.", "The remaining notes are on the crystal's structure and ground state.", "r²SCAN puts grey tin, the reference for Sn, about 0.1 eV per atom too far below white tin, the metal (against the real difference in Mehl et al., arXiv:2010.07168). So a metal's formation energy can be about 0.1 eV too high for each Sn atom, as our fit to measured intermetallics also finds, with a wide scatter. That changes its energy above the hull only where elemental Sn is a competing phase."], "values": {"unscreened_plasma_energy_of_free_electrons_eV": 6.84, "least_unscreened_plasma_energy_over_polarisations_eV": 6.5, "polarisation_of_plasmon_and_onset": "in the direction in which the crystal conducts best", "lowest_plasmon_eV": 11.85, "interband_onset_eV": null, "reflectance_percent": {"450 nm": 78, "550 nm": 80, "633 nm": 81, "650 nm": 82}, "permittivity_at_633_nm": {"ε1": -28, "ε2": 20}, "interband_ε2": {"0.5 eV": 181, "0.75 eV": 95, "1 eV": 62, "1.25 eV": 43, "1.5 eV": 32, "2 eV": 19, "3 eV": 8.2, "5 eV": 3.3}, "plasmonic_quality_−ε1/ε2_at_633_nm": 1.4, "colour_CIELAB": {"L*": 92, "a*": 1, "b*": 1, "C*": 1}, "sunlight_absorbed_by_an_opaque_piece_percent": 17, "daylight_through_a_10_nm_film_percent": 17, "width_of_hyperbolic_range_eV": 0.0, "absorption_of_a_small_sphere_in_water_um2_per_um3": {"400 to 700 nm": 8.6, "700 to 1350 nm": 1.6}, "mean_interband_ε2_from_800_to_2500_nm": 73}, "structure": {"cell": {"a": 15.705, "b": 3.935, "c": 10.029, "beta": 126.86}, "sites": [["Au", "4i", 0.168, 0, 0.7547], ["Au", "4i", 0.4002, 0, 0.6837], ["Ga", "4i", 0.0421, 0, 0.4156], ["Sn", "2a", 0, 0, 0], ["Sn", "4i", 0.2426, 0, 0.3332], ["Sn", "4i", 0.37, 0, 0.0791]], "relaxed_in": "r²SCAN", "starting_structure": "a calculated one from the Alexandria database"}, "ground_state": {"method": "r²SCAN", "program": "dft", "energy_above_hull_meV_per_atom": 77, "magnetic_order": "none"}, "notes_on_the_results": {"notes": ["The free electrons' plasma energy is 6.84 eV (7.3 along b, 6.7 at 50° from a and 6.5 at 13° from c). The plasmon is given for light polarised in the direction in which the crystal conducts best. With the transitions between bands, the lowest plasmon lies at 11.85 eV, where that polarisation's ε₁ rises through zero and ε₂, with the free electrons' part, is 1.1.", "For light polarised in the direction in which the crystal conducts best, the ε₂ of the transitions between bands is already over 1 at 0.3 eV, the lowest energy that is looked at, so no onset is given. A clear window, in which it stays under 1 just above the plasmon, is looked for only where the plasmon lies under 5 eV.", "At 633 nm, depending on the polarisation, the reflectance runs from 79 to 83%, a contrast of 4 points.", "The absorption of a small sphere of it in water has no strong, clear peak between 0.5 and 5 eV, but rises to 160 μm² per μm³ by 5 eV. The sphere's plasmon needs ε₁ near −3.5 and a small ε₂.", "The remaining notes are on the crystal's structure and ground state.", "The crystal's relaxation began in space group P-1 with 11 atoms in the primitive cell, and ended within 0.03 Å of the higher symmetry of space group C2/m."]}, "run_times": {"this_property": ["r²SCAN single point with independent-particle optics (11 atoms, 288 k-points, 72-point k-mesh for the optics, 159 bands, k·p interpolation between the k-points): 77 s on 16 vCPUs (AMD EPYC)."]}}